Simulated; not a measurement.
{"formula": "Mn2N", "space_group": "P4_2/mnm", "property": "magnetic ground state among collinear orders", "method": {"name": "r²SCAN", "program": "dft", "known_error": "On metals of V to Ni other than oxides and halides in our tests, it told rightly whether a magnet has a net moment or is an antiferromagnet in 82 of 96, made strong magnets' net moments 14% too large on average, and gave moments to 13 of 22 that have no magnetic order. Its competing phases and elements may have used one too. Put on one zero, their energies agreed within 0.13 meV per atom in nine of ten, but about one magnetic run in fifty ended in another state."}, "notes": ["The moments are spins alone, and a site's is that within a sphere whose radius is about 0.4 of its atom's shortest bond.", "r²SCAN can give a metal moments that are too large, or that the real one lacks, and can choose the wrong order.", "r²SCAN's large moments on Mn made several metals' volumes over 5% too large in our tests."], "caution": "Some of these results are doubtful; see the notes after them.", "structure": {"cell": {"a": 4.81, "c": 2.951}, "sites": [["Mn", "4f", 0.2972, 0.2972, 0], ["N", "2a", 0, 0, 0]], "relaxed_in": "r²SCAN", "starting_structure": "a calculated one from the Alexandria database"}, "values": {"magnetic_order": "antiferromagnetic", "kind_of_order_is_decided_in_this_method": true, "net_moment_μB_per_formula_unit": 0.0, "site_moments_μB": {"Mn": [3.23, -3.23]}, "list_of_orders": [{"order": "the ground state's order (spins opposed in all of the Mn–Mn pairs at 2.76 Å, half at 2.86 Å, all at 2.95 Å, none at 3.46 Å and 1/3 at 4.04 Å)", "energy_meV_per_magnetic_atom": -312}, {"order": "spins opposed in none of the Mn–Mn pairs at 2.76 Å, all at 2.86 Å, none at 2.95 Å, none at 3.46 Å and none at 4.04 Å", "energy_meV_per_magnetic_atom": -252}, {"order": "spins opposed in none of the Mn–Mn pairs at 2.76 Å, half at 2.86 Å, all at 2.95 Å, none at 3.46 Å and 2/3 at 4.04 Å", "energy_meV_per_magnetic_atom": -228}, {"order": "spins opposed in none of the Mn–Mn pairs at 2.76 Å, half at 2.86 Å, all at 2.95 Å, all at 3.46 Å and 2/3 at 4.04 Å", "energy_meV_per_magnetic_atom": -100}, {"order": "spins opposed in all of the Mn–Mn pairs at 2.76 Å, half at 2.86 Å, none at 2.95 Å, all at 3.46 Å and all at 4.04 Å", "energy_meV_per_magnetic_atom": -17.8}, {"order": "parallel spins", "energy_meV_per_magnetic_atom": 0}]}, "ground_state": {"method": "r²SCAN", "program": "dft", "energy_above_hull_meV_per_atom": 5}, "notes_on_the_results": {"notes": ["By their coarse meshes of k-points, the list's energies can be several meV off.", "The crystal's relaxation began in space group Pnnm with 6 atoms in the primitive cell, and ended within 0.03 Å of the higher symmetry of space group P4_2/mnm.", "Spins are opposed in all of the Mn–Mn pairs at 2.76 Å and in half at 2.86 Å. The pairs that N bridges at over 140° are Mn–N–Mn at 4.04 Å (180°), 1/3 opposed.", "This is the lowest state found from 33 collinear starts. The list's distances and energies, per Mn, are from rougher runs with fewer k-points, on one structure close to the final one. With the two compared states relaxed and with the full k-points, this state lies 237 meV per Mn below parallel spins."]}}